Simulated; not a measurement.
{"series": "Guests making the same hops into vacancies of amorphous W₄N, in which only the guest changes", "guest": "In", "host": "amorphous W₄N", "what": "One In atom on a site of W, hopping into a vacancy of that site's element beside it. A real glass needn't diffuse by vacancies, which can close up, above all when it's warm.", "method": "Plane-wave PAW DFT in our DFT code, in neutral cells at the host's own lattice, with a Gaussian smearing of 0.1 eV and no vibrational terms. r²SCAN relaxed the atoms to about 0.025 eV/Å, and ran climbing-image elastic bands to 0.06, at the one k-point (¼, ¼, ¼) and without the program's default test that a top has only one unstable direction. Its energies are single points with a search for lower electronic states, on a shifted 2×2×2 mesh, with a smooth cutoff centred on 510 eV, and are extrapolated to no smearing. PBEsol and RPBE have the same structures, scaled to the host's volume in that functional, with no relaxation or search of their own, so a very low barrier can come out negative. They start from r²SCAN's state, or for a foreign guest from V to Ni afresh, with a moment on it.", "search": "The learned potential PET-MAD-S 1.6 tried 24 random vacancies, each with up to three of its nearest like atoms. 24 stayed open at both ends of a hop with a barrier, and each took its easiest such hop. r²SCAN ran 12 of them for the host's own atom, and these are among those that it confirmed. So they aren't a fair sample of all its sites, and probably favour that atom over a guest. A guest starts from that atom's band. The potential also relaxed three bowed paths for it, and r²SCAN ran the lowest that went another way, if that was about as low. Other neighbours' hops, and the vacancy's way back round the guest, weren't tried.", "definitions": "The substitution energy is that of exchanging a host atom for the guest, with both elements as reservoirs. It and the binding count from any lower state to which the host relaxed once its atom was put back (host_settled_by_eV). A vacancy's formation energy is against its own element too. The binding is positive where the guest makes the vacancy cheaper to form. The barrier is the path's top over its start. The activation over the host's own atom is the guest's barrier, less that atom's on the same hop and less the binding. An element's reference is its crystal, relaxed in each functional: body-centred tetragonal In; body-centred cubic W. A rate is (kT/h) exp(−barrier/kT), with that prefactor assumed, for a guest that is already at the start. It ignores the hop back, and so is no rate of diffusion. Neighbours lie within 0.45 Å of the sum of the two covalent radii. Charges and volumes are Bader's, and are null where the program warned of unstable basins at or beside the guest, and for Be, whose charges proved erratic. Moments are Hirshfeld's, and in a host that is otherwise no magnet a small one on the cell alone may be an artefact. atoms_near lists those within 3.6 Å of the guest, by their x, y and z from it in Å. band is at the one k-point, and gives each image's distance of the guest from its start in Å, and its energy in eV. Of the other bands, an unfinished one was usually stopped as too high, so its top is no saddle, and one to no well ends under 0.05 eV below its top. band's_warnings are the program's own codes. estimated_change_at_a_relaxed_volume_eV comes from the pressures and the bulk modulus, and isn't included in any value.", "lab_check": "This sort of host hasn't been checked. In metallic glasses, changes between guests in the main method's mean activation over the host's own atom missed those in measured activation energies of diffusion by 105% of their size.", "known_errors": "Sites differ, and one guest's barriers in one host scatter by a median 60% of their mean. A missed path leaves a barrier too high. Twice as many bowed paths from another seed moved 48 barriers by a mean of 0.000 eV (0.0% of their mean size). Going from the one k-point to the mesh moved 1309 barriers of voids and vacancies by a mean of 0.05 eV (5% of their mean size), and a 3×3×3 mesh then moved 16 voids' barriers by a mean of 0.02 eV (1% of their mean size). VASP's r²SCAN, on the same structures, differed from 23 barriers by a mean of 0.005 eV (0.5% of their mean size). The test of a top's order left 13 voids' barriers unchanged, 12 of them in metallic glasses. Three more, in trial cells of nitrides, gave no comparison, as the repeat found a lower start. No larger cell was tried.", "the_host": {"cells": "3 periodic cells with no surface, chosen from four or five for a low energy and no strong Bragg peak, though so small a cell can be partly ordered or demixed. Learned potentials quenched them from the melt (NEP89, under 1 GPa, at about 200 and 600 K/ps; PET-MAD-S 1.6 at about 1000 K/ps), with springs to keep hot anions from pairing. The learned PET-MAD-S 1.6 annealed each briefly and kept whichever of 550 or more local disturbances, swaps of unlike atoms among them, lowered it, and r²SCAN relaxed it to about zero stress. Such a glass can still settle further, and a deposited film can be more porous, less pure or crystalline.", "atoms_in_a_cell": {"N": 20, "W": 80}, "in_r²SCAN_without_spin": {"density_g_cm3": 17.42, "one_cell's_rough_bulk_modulus_GPa": 300, "states_at_the_Fermi_level_per_eV_and_atom": 0.53, "mean_Bader_charges_e": {"N": -1.56, "W": 0.39}}}, "over_the_hops": {"on_W_sites": {"substitution_energy_eV": {"count": 4, "mean": {"r²SCAN": 1.3, "PBEsol": 1.3, "RPBE": 1.54}, "r²SCAN's_range": [0.64, 2.07], "r²SCAN's_standard_error": 0.31, "methods'_agreement_beyond_0.05_eV": {"on_each_member's_sign": {"agree": 4, "disagree": 0}, "on_each_pair's_order": {"agree": 6, "disagree": 0}}}, "binding_to_the_vacancy_eV": {"count": 2, "mean": {"r²SCAN": 0.85, "PBEsol": 0.86, "RPBE": 0.88}, "r²SCAN's_range": [0.59, 1.11], "r²SCAN's_standard_error": 0.26, "methods'_agreement_beyond_0.05_eV": {"on_each_member's_sign": {"agree": 2, "disagree": 0}, "on_each_pair's_order": {"agree": 1, "disagree": 0}}}, "barrier_eV": {"count": 1, "mean": {"r²SCAN": 0.31, "PBEsol": 0.29, "RPBE": 0.24}, "methods'_agreement_beyond_0.05_eV": {"on_each_member's_sign": {"agree": 1, "disagree": 0}}}, "activation_over_the_host's_own_atom_eV": {"count": 1, "mean": {"r²SCAN": -1.77, "PBEsol": -1.67, "RPBE": -1.77}, "methods'_agreement_beyond_0.05_eV": {"on_each_member's_sign": {"agree": 1, "disagree": 0}}}}}, "hops": [{"hop": 1, "cell": 1, "between_sites_of": "W", "barrier_eV": {"r²SCAN": 0.31, "PBEsol": 0.29, "RPBE": 0.24}, "end_over_start_eV": {"r²SCAN": -0.3, "PBEsol": -0.32, "RPBE": -0.3}, "substitution_energy_eV": {"r²SCAN": 1.5, "PBEsol": 1.51, "RPBE": 1.78}, "binding_to_the_vacancy_eV": {"r²SCAN": 0.59, "PBEsol": 0.6, "RPBE": 0.61}, "activation_over_the_host's_own_atom_eV": {"r²SCAN": -1.77, "PBEsol": -1.67, "RPBE": -1.77}, "barrier_of_the_host's_own_atom_eV": {"r²SCAN": 1.49, "PBEsol": 1.36, "RPBE": 1.4}, "vacancy's_formation_energy_with_no_guest_eV": {"r²SCAN": 2.78, "PBEsol": 2.84, "RPBE": 2.61}, "log10_of_the_hop's_rate_per_s": {"100 °C": {"r²SCAN": 8.7, "PBEsol": 9.0, "RPBE": 9.7, "spread": 1.0}, "400 °C": {"r²SCAN": 10.8, "PBEsol": 11.0, "RPBE": 11.4, "spread": 0.6}}, "in_r²SCAN": {"with_no_vacancy": {"distance_from_the_site_Å": 0.1, "neighbours": {"W": {"count": 12, "shortest_Å": 2.65, "mean_Å": 2.85}}, "charge_e": 0.0, "volume_Å³": 15.1, "moment_μB": 0.0}, "at_the_start": {"neighbours": {"W": {"count": 11, "shortest_Å": 2.64, "mean_Å": 2.92}}, "charge_e": 0.09, "volume_Å³": 16.8, "moment_μB": 0.0, "atoms_near": "W -1.36 -1.80 1.38; W 1.68 1.34 -1.78; W 2.76 -0.01 0.50; W -2.64 -0.51 -0.83; W 0.78 0.02 2.72; W -0.69 2.44 -1.27; W -0.51 -0.32 -2.77; W 1.27 2.40 1.04; W 2.04 -1.67 -1.65; W -0.54 -2.75 -1.41; W 1.90 -2.26 1.75"}, "at_the_top": {"neighbours": {"W": {"count": 10, "shortest_Å": 2.67, "mean_Å": 2.98}}, "charge_e": 0.17, "volume_Å³": 17.2, "moment_μB": 0.0, "atoms_near": "W -0.84 -2.36 0.94; W -0.22 2.05 -1.74; W 1.77 1.98 0.72; W -2.20 -1.13 -1.25; W 1.36 -0.50 2.39; W 2.08 0.81 -2.10; W 3.08 -0.49 0.10; W -0.02 -0.81 -3.04; W -0.72 3.25 0.78; W -3.03 1.53 -0.41; W -3.23 -0.60 1.23"}, "moving_most_across_the_top": "the guest", "at_the_end": {"neighbours": {"W": {"count": 11, "shortest_Å": 2.74, "mean_Å": 2.87}}, "charge_e": -0.04, "volume_Å³": 16.8, "moment_μB": 0.0}, "jump_Å": 1.92, "neighbours_left_behind": 6, "other_atoms_that_moved_over_1_Å": [], "band": [[0.0, 0.0], [0.0, 0.03], [0.2, 0.04], [0.8], [1.4, -0.06], [1.8, -0.4], [1.9, -0.47]], "moved_with_spin": false, "rise_in_the_cell's_pressure_from_start_to_top_GPa": -0.16, "estimated_change_at_a_relaxed_volume_eV": {"barrier": 0.0}}}, {"hop": 2, "cell": 1, "between_sites_of": "W", "no_barrier": "From both sites the guest relaxed to within 1 Å of one place, so it makes no hop between them.", "no_binding": "The guest's places with and without the vacancy are 2.4 Å apart, so the difference between two sites would count as binding.", "doubts": ["At the start, the guest lies over 1 Å from its place in the hop of the host's own atom."], "substitution_energy_eV": {"r²SCAN": 2.07, "PBEsol": 2.12, "RPBE": 2.21}, "barrier_of_the_host's_own_atom_eV": {"r²SCAN": 0.72, "PBEsol": 0.54, "RPBE": 0.64}, "vacancy's_formation_energy_with_no_guest_eV": {"r²SCAN": 2.78, "PBEsol": 2.98, "RPBE": 2.64}, "in_r²SCAN": {"with_no_vacancy": {"distance_from_the_site_Å": 0.3, "neighbours": {"N": {"count": 2, "shortest_Å": 2.37, "mean_Å": 2.39}, "W": {"count": 12, "shortest_Å": 2.7, "mean_Å": 3.01}}, "charge_e": 0.38, "volume_Å³": 15.3, "moment_μB": 0.0}, "at_the_start": {"neighbours": {"W": {"count": 12, "shortest_Å": 2.79, "mean_Å": 3.02}}, "charge_e": 0.16, "volume_Å³": 17.8, "moment_μB": 0.0, "atoms_near": "W -1.41 2.41 0.11; W 2.64 -0.84 -0.49; W -2.57 -0.05 1.37; W -0.44 -1.11 2.69; N -0.91 0.57 -2.75; W 1.21 -2.51 1.10; W 0.91 -0.19 -2.85; W -0.20 1.66 2.56; W 1.72 2.40 0.80; W 0.34 -2.67 -1.52; W -1.62 -2.63 0.62; W 1.90 1.90 -1.73; W 2.18 0.07 2.38; N -1.75 -2.53 -1.48"}}}, {"hop": 3, "cell": 2, "between_sites_of": "W", "no_barrier": "From both sites the guest relaxed to within 1 Å of one place, so it makes no hop between them.", "substitution_energy_eV": {"r²SCAN": 1.0, "PBEsol": 1.07, "RPBE": 1.29}, "binding_to_the_vacancy_eV": {"r²SCAN": 1.11, "PBEsol": 1.12, "RPBE": 1.15}, "barrier_of_the_host's_own_atom_eV": {"r²SCAN": 0.39, "PBEsol": 0.3, "RPBE": 0.37}, "vacancy's_formation_energy_with_no_guest_eV": {"r²SCAN": 1.91, "PBEsol": 2.06, "RPBE": 1.84}, "in_r²SCAN": {"with_no_vacancy": {"distance_from_the_site_Å": 0.0, "neighbours": {"W": {"count": 11, "shortest_Å": 2.71, "mean_Å": 2.9}}, "charge_e": -0.02, "volume_Å³": 16.8, "moment_μB": 0.0}, "at_the_start": {"neighbours": {"W": {"count": 10, "shortest_Å": 2.78, "mean_Å": 3.01}}, "charge_e": 0.14, "volume_Å³": 19.0, "moment_μB": 0.0, "atoms_near": "W 1.79 2.02 0.65; W -1.22 -2.43 0.89; W 1.32 -0.94 2.36; W -0.48 2.62 -1.17; W -2.48 -1.09 -1.08; W -0.74 0.60 -2.81; W -0.01 -2.49 -1.70; W 2.14 1.19 -1.95; W 1.70 -2.75 0.47; W 3.33 -0.36 0.23; N -3.49 0.58 -0.08"}}}, {"hop": 4, "cell": 3, "between_sites_of": "W", "no_barrier": "From both sites the guest relaxed to within 1 Å of one place, so it makes no hop between them.", "no_binding": "The guest's places with and without the vacancy are 1.0 Å apart, so the difference between two sites might count as binding.", "substitution_energy_eV": {"r²SCAN": 0.64, "PBEsol": 0.48, "RPBE": 0.89}, "barrier_of_the_host's_own_atom_eV": {"r²SCAN": 0.61, "PBEsol": 0.49, "RPBE": 0.56}, "vacancy's_formation_energy_with_no_guest_eV": {"r²SCAN": 2.11, "PBEsol": 2.2, "RPBE": 1.99}, "in_r²SCAN": {"with_no_vacancy": {"distance_from_the_site_Å": 0.5, "neighbours": {"N": {"count": 1, "shortest_Å": 2.41, "mean_Å": 2.41}, "W": {"count": 8, "shortest_Å": 2.67, "mean_Å": 2.86}}, "charge_e": -0.01, "volume_Å³": 18.4, "moment_μB": 0.0}, "at_the_start": {"neighbours": {"W": {"count": 9, "shortest_Å": 2.73, "mean_Å": 3.1}}, "charge_e": 0.11, "volume_Å³": 20.6, "moment_μB": 0.0, "atoms_near": "W -1.24 -0.23 2.43; W 0.93 -0.87 -2.47; W 2.32 1.78 -0.73; W -1.40 -1.98 -1.97; W 1.45 1.84 2.11; W -2.30 -2.09 0.59; N -1.54 2.10 -1.84; N 2.56 -1.53 1.27; W 0.89 -2.77 1.48; W -1.17 2.60 1.68; N 0.85 3.16 -0.92; W 3.09 -1.15 -0.87; W 0.35 2.20 -2.73"}}}], "run_times": ["r²SCAN relaxations and elastic bands in our DFT code, for a hop into a vacancy, 3 runs (99 atoms): 30 to 52 s each on one H200.", "searches for lower electronic states, and single points in r²SCAN, PBEsol and RPBE, in our DFT code, 7 runs (99 to 100 atoms): 28 to 94 s each on one H200.", "a search for paths on the learned potential PET-MAD-S 1.6, 4 runs (99 atoms): 37 to 418 s each on 4 vCPUs (Intel Xeon).", "r²SCAN relaxations and elastic bands in our DFT code, for a hop into a vacancy, 5 runs (99 atoms): 16 to 34 s each on one H100.", "searches for lower electronic states, and single points in r²SCAN, PBEsol and RPBE, in our DFT code, 8 runs (99 to 100 atoms): 34 to 93 s each on one H100.", "r²SCAN relaxations in our DFT code, of a guest on the host's site, 4 runs (100 atoms): 92 to 170 s each on 8 vCPUs (AMD EPYC, Intel Xeon).", "r²SCAN relaxation of an element's crystal in our DFT code, 2 runs (1 atoms): 9 to 19 s each on 8 vCPUs (AMD EPYC).", "PBEsol relaxation of an element's crystal in our DFT code, 2 runs (1 atoms): 7 to 16 s each on 8 vCPUs (AMD EPYC).", "RPBE relaxation of an element's crystal in our DFT code, 2 runs (1 atoms): 8 to 20 s each on 8 vCPUs (AMD EPYC)."]}